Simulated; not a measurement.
{"formula": "TlPb2NpCl8", "space_group": "Pmmm", "property": "relaxed structure and formation energy", "method": {"name": "r²SCAN+rVV10", "program": "dft", "known_error": "On compounds of Pa to Cm in our tests, with or without rVV10, it missed over 50 measured formation enthalpies by 0.07 to 0.08 eV per atom and 147 volumes by 2.2% on average."}, "notes": ["A learned potential took the relaxation's first steps, and DFT finished it. No distortion of lower symmetry was looked for, except any that an order of spins or orbitals brings, so the crystal may be unstable against one.", "The values with spin–orbit coupling rest on a further run, with no atom moved and the spins started along c. All the others leave it out. With Pa to Cm we haven't tested the coupling's effect on the formation energy against measurement, and it can differ much between functionals and between programs.", "The hull is built from a list of measured and predicted phases of these elements, in the same method. Most of those were relaxed by a learned potential and then loosely by DFT, which in a few left the potential's cell as it was.", "In our tests the cohesive energies of Th to Cm missed by up to 1 eV per atom.", "Without spin–orbit coupling, which lowers free atoms of Tl, Pb, Bi and Po, the cohesive energy is too high.", "A label such as Cl1 counts that element's sites, in the structure's order.", "The formation energy is relative to hcp Tl, fcc Pb, α-Np and Cl₂ molecules.", "Our list of phases has no other structure of this formula, so none was compared.", "A partly filled 5f shell has several states in r²SCAN, and a calculation can end in one that is up to 0.1 eV per atom above the lowest, with another gap and another ranking of the magnetic orders.", "The moments on neptunium are the spins alone, without the orbital moment, which opposes the spin and is usually as large or larger. The real moments on neptunium, and their order, may be quite different, or they may vanish.", "Neptunium has no stable isotope, so this crystal is radioactive.", "With spin–orbit coupling a gap in r²SCAN+rVV10 is usually too narrow, so it needn't be nearer the real one than the gap without.", "r²SCAN+rVV10 can choose the wrong magnetic order, or give one to a crystal that really has none."], "caution": "Some of these results are doubtful; see the notes after them.", "values": {"formation_energy_eV_per_atom": -1.732, "energy_above_hull_meV_per_atom": 57, "cohesive_energy_eV_per_atom": 3.73, "band_gap_eV": 1.93, "gap_is_direct": true, "least_direct_gap_eV": 1.93, "density_g_per_cm3": 5.54, "volume_Å3_per_atom": 28.48, "magnetic_order": "ferromagnetic", "kind_of_order_is_decided_in_this_method": false, "net_moment_μB_per_formula_unit": 4.0, "formation_energy_with_spin_orbit_eV_per_atom": -1.64, "band_gap_with_spin_orbit_eV": 1.15, "dimensions_of_bonding": 3, "is_polar": false, "nearest_neighbours_Å": {"Np–Cl": 2.84, "Pb–Cl": 2.85, "Tl–Cl": 3.12}, "neighbours": {"Tl": "8 Cl (4 at 3.12 and 4 at 3.22 Å) [TlCl₈ cube]", "Pb": "8 Cl (2 at 2.85, 4 at 3.05 and 2 at 3.20 Å) [PbCl₈ cube]", "Np": "8 Cl (4 at 2.84 and 4 at 2.95 Å) [NpCl₈ cube]", "Cl1": "2 Pb at 2.85 Å and 2 Tl at 3.12 Å", "Cl2": "2 Np at 2.95 Å and 2 Pb at 3.20 Å", "Cl3": "1 Np at 2.84 Å, 2 Pb at 3.05 Å and 1 Tl at 3.22 Å"}, "lowest_mixture_of_other_formulas": [{"formula": "TlPb2Cl5", "space_group": "P2_1/c", "share_of_atoms": 0.667, "formation_energy_eV_per_atom": -1.416, "structure_is_from": "the Materials Project"}, {"formula": "NpCl3", "space_group": "P6_3/m", "share_of_atoms": 0.333, "formation_energy_eV_per_atom": -2.533, "structure_is_from": "the Materials Project"}], "energy_above_that_mixture_meV_per_atom": 57}, "structure": {"cell": {"a": 4.963, "b": 7.075, "c": 9.734}, "sites": [["Tl", "1a", 0, 0, 0], ["Pb", "2t", 0.5, 0.5, 0.239], ["Np", "1c", 0, 0, 0.5], ["Cl", "2o", 0.5, 0.2677, 0], ["Cl", "2p", 0.5, 0.2248, 0.5], ["Cl", "4u", 0, 0.2544, 0.2744]], "relaxed_in": "r²SCAN+rVV10", "before_relaxation": {"source": "a calculated one from the Alexandria database", "space_group": "P2/m", "cell": {"a": 6.715, "b": 8.979, "c": 6.862, "beta": 90.66}, "sites": [["Tl", "1a", 0, 0, 0], ["Pb", "2l", 0.5, 0.2473, 0.5], ["Np", "1b", 0, 0.5, 0], ["Cl", "2m", 0.2764, 0, 0.632], ["Cl", "2n", 0.2501, 0.5, 0.6815], ["Cl", "4o", 0.2378, 0.2835, 0.1585]]}}, "notes_on_the_results": {"notes": ["The crystal's relaxation moved far from the starting structure.", "The crystal's relaxation began in space group P2/m with 12 atoms in the primitive cell, and ended within 0.03 Å of the higher symmetry of space group Pmmm.", "Through its 8 Cl, Tl shares edges with 2 Tl, 8 Pb and 2 Np. Through its 8 Cl, Pb shares edges with 4 Tl, 4 Pb and 4 Np. Through its 8 Cl, Np shares edges with 2 Tl, 8 Pb and 2 Np.", "The magnetic order is undecided, since the lowest states are too close to rank with confidence.", "The band gap is direct, at a point near k = (0.32, 0, 0.39). Both edges of the gap belong to the majority spin. The valence bands are as high at the zone-boundary point k = (0.5, 0, 0.5), to within 0.01 eV. r²SCAN puts the filled 5f levels of neptunium too high and the empty ones too low, so the real gap may be much wider than r²SCAN's, as it was by 1.5 to 2 eV in our tests of three dioxides. Here k is in the reciprocal axes of the conventional cell.", "A run with spin–orbit coupling can settle in several states, so it was started both afresh and from the saved density of a run without the coupling. The start from the density gives the values with the coupling, since it ended 45 meV per Np atom below the fresh start, which had a gap of 1.21 eV. These starts can't rule out a still lower state. Each run that read the density was on the DFT code, and its time includes a repeat of the run that saved it."]}, "run_times": {"relaxation_and_ground_state": ["The learned potential PET-OMat, first guess at the structure, which DFT may not use (12 atoms): 14 s on 4 vCPUs (Intel Xeon).", "r²SCAN+rVV10 single point, 3 runs (12 atoms, spin-polarised): from 76 s (32 k-points, light settings) to 5.5 min (24 k-points) on 4 vCPUs (Intel Xeon), summing to 8.1 min.", "r²SCAN+rVV10 single point, 15 runs (spin-polarised, light settings): from 19 s (12 atoms, 64 k-points) to 3.4 min (24 atoms, 36 k-points) on 16 vCPUs, summing to 14 min.", "r²SCAN+rVV10 single point (48 atoms, 36 k-points, spin-polarised): 16 min on 32 vCPUs (Intel Xeon).", "r²SCAN+rVV10 relaxation, 8 runs (spin-polarised): from 59 s (12 atoms, 108 k-points, 5 steps) to 13 min (48 atoms, 36 k-points, 2 steps) on 16 vCPUs, summing to 42 min.", "r²SCAN+rVV10 relaxation, 2 runs (48 atoms, spin-polarised): 28 min (36 k-points, 5 steps) and 33 min (12 k-points, 11 steps) on 32 vCPUs (Intel Xeon).", "r²SCAN+rVV10 single point with band energies, 3 runs (12 atoms, spin-polarised): from 19 s (16 k-points, bands at 19 k-points) to 55 s (144 k-points, bands at 77 k-points) on 16 vCPUs (Intel Xeon), summing to 1.9 min.", "r²SCAN+rVV10+SOC single point with band energies, 2 runs (12 atoms, 16 k-points): 3.2 min (bands at 19 k-points) and 3.6 min (with a search for the band edges over many further k-points) on 16 vCPUs.", "r²SCAN+rVV10+SOC single point with band energies, 2 runs (12 atoms, 16 k-points): 4.7 min (bands at 19 k-points) and 24 min (with a search for the band edges over many further k-points) on 4 vCPUs (Intel Xeon).", "Together these used 61 vCPU-hours."]}}